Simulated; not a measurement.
{"formula": "Ba3Mg4Ag2", "space_group": "C2/m", "property": "Bader charges", "method": {"name": "r²SCAN, with Bader's analysis of the density", "program": "our DFT code", "known_error": "In our tests on over 100 crystals, our DFT code's and VASP's mean charges of an element differed by 0.01 e in the median, and by about 0.3 e at most, in perchlorates, where our DFT code's match a calculation with all the electrons."}, "notes": ["Sites are numbered by element in the order of the structure's list, and are given only where an element's atoms differ by 0.05 e or more.", "A Bader charge is not an oxidation state: in a salt it's usually smaller, and in an alloy it also counts how the atoms share the space.", "Our own script averages the atoms' charges, and gives any maximum of the density on a bond between two like atoms of a non-metal or metalloid to those atoms.", "Electrons between the atoms, as in an electride, count as an atom's unless the density has a maximum there."], "values": {"mean_charges_e": {"Ba": 1.03, "Mg": 0.24, "Ag": -2.02}, "charges_of_unlike_sites_e": {"Ba1": 0.96, "Ba2": 1.07, "Mg1": 0.64, "Mg2": -0.17}, "mean_basin_volumes_Å3": {"Ba": 34.4, "Mg": 26.9, "Ag": 46.7}}, "structure": {"cell": {"a": 11.9, "b": 5.351, "c": 9.763, "beta": 101.74}, "sites": [["Ba", "2a", 0, 0, 0], ["Ba", "4i", 0.3859, 0, 0.3041], ["Mg", "4i", 0.1218, 0, 0.4284], ["Mg", "4i", 0.2864, 0, 0.917], ["Ag", "4i", 0.3201, 0, 0.6477]], "relaxed_in": "r²SCAN", "starting_structure": "a calculated one from the Alexandria database"}, "ground_state": {"method": "r²SCAN", "program": "our DFT code", "energy_above_hull_meV_per_atom": 84, "magnetic_order": "none"}, "run_times": {"this_property": ["Our DFT code, r²SCAN single point with Bader charges (9 atoms, 300 k-points): 15 s on 16 vCPUs (AMD EPYC)."]}}